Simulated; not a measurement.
{"capacitor": "A film of wurtzite ZnO (0001), 8 cation planes thick, at the polar bulk's lattice, between N-ended TiN(111) electrodes", "model": "It's a periodic stack at 0 K, which starts as one domain with abrupt, coherent interfaces, though the search may move their outermost anions. One slab of the electrode joins the film's top to the next image's bottom, which shorts the capacitor. The cell's area is 63.1 Å², each plane has 7 of the film's cations, and the electrodes are strained onto it. Unless a change is named, the film starts stoichiometric, in whole bilayers. Polarisation is counted from the flat, layered form's, so it points to the metal-polar face.", "method": "Plane-wave PAW DFT in VASP 6.6.1 at 520 eV, with 2 irreducible k-points, Gaussian smearing of 0.15 eV and no spin. For each face the learned potential PET-MAD proposed structures, from a basin-hopping search of the registry and the outermost atoms' places, at one orientation of the electrode. Where it found several low ones, they were ranked by three DFT steps each, in a film of 6 cation planes whose middle was held as in the bulk. The whole stack's atoms and its third cell vector were then relaxed in r²SCAN+rVV10, with PET-MAD proposing the steps. Every other method is a single point on that structure. A barrier is the distance from the Fermi level to the film's band edge, extrapolated to its outermost cations along the straight line of the electrostatic potential at its middle's atoms, whose slope is the field. In a polar (001) fluorite that line is fitted with a tail from each face, which falls to 31% a plane, so its field is the one that the middle would have without the faces' distortions. r²SCAN+rVV10's edges are those of a crystal that repeats the film's middle, on a Γ-centred mesh and without spin–orbit coupling. Each other method's edges are those, moved by its difference from r²SCAN+rVV10 in the bulk. r²SCAN+rVV10, PBEsol, LDA and RPBE, whose gaps are too small, are each self-consistent in the whole stack. The values with HSE06's edges keep r²SCAN+rVV10's potential and Fermi level in the stack. The polarisation is the Berry phase of the crystal that repeats the middle, and the displacement field adds the electrons' response to the film's field, by PBEsol's optical permittivity. A layer's offset is null where it lacks a fifth or more of the bulk's anions. A contact is a pair within 1.2 times the sum of its covalent radii, and isn't a bond where anions lie between two metals.", "known_errors": "These ideal interfaces miss our marks against measured ones, which are rough, oxidised and full of defects. Our 52 barriers with HSE06's edges are a mean of 0.6 eV (28%) off, counting three that we couldn't calculate as wholly wrong, and their changes between electrodes 0.47 eV (94%), with 71% of signs right. In GaN the Fermi level always came out too near the valence band, by up to 1.2 eV. In our own tests, HSE06 in the whole stack differed from its edges alone by a mean of 0.15 eV, and by up to 0.7 (25%). An electrode twice as thick moved two stacks' barriers by up to 0.07 eV (3%), and Quantum ESPRESSO matched VASP's PBEsol barriers to a mean of 0.01 eV (under 1%). The barriers' changes on switching also miss our mark. Eight are a mean of 0.7 eV (130%) from measured ones, which is worse than guessing no change. SrRuO₃'s screening length on BaTiO₃ is 2.1 and 3.4 times two measured ones. An electrode twice as thick moved two stacks' changes by 0.05 eV (14 and 10%). Faces of nearly the same energy can have very different barriers, and the search can miss a lower one. Between HfO₂, Hf₀.₅Zr₀.₅O₂ and ZrO₂ on one electrode, beyond the usual shift between those films, 30% of the barriers differed by over 0.25 eV (14% of their mean), and the worst by 2.5 eV, which can reverse the change on switching. So such a difference may come from the face that was found, and not from the film or electrode.", "numerical_checks": "The relaxation took 6 DFT points, and left a largest force of 0.027 eV/Å. A single point with spin ended with no moment over 0.05 µB. A finer k-mesh moves PBEsol's barriers by up to 0.025 eV (3.6% of its gap), and the voltage across the film from -0.307 to -0.299 V (by 3%).", "doubts": ["Some of these results are doubtful; see the notes after them."], "the_film's_bulk": {"lattice": "stress-free", "atoms_in_its_cell": 4, "that_cell's_r²SCAN+rVV10_edges_A": [3.227, 3.227, 5.199], "angles_deg": [90.0, 90.0, 120.0], "gaps_eV": {"r²SCAN+rVV10": 1.19, "PBEsol": 0.71, "LDA": 0.76, "RPBE": 0.91, "HSE06": 2.55}, "the_polar_phase's_r²SCAN+rVV10_polarisation_across_the_film_uC_per_cm2": 85.2, "its_PBEsol_optical_permittivity": 4.97}, "the_electrodes": {"crystal": "rock-salt TiN", "face": "N-ended TiN(111)", "r²SCAN+rVV10_bulk_a_b_c_A": [4.222, 4.222, 4.222], "principal_strains_to_fit_the_film_percent": [-4.7, -4.7], "atomic_planes": 11, "atoms_in_its_first_plane": {"N": 9}}, "on_switching": {"about": "The downward state is the upward one inverted. Each polarity has its own lowest interfaces, so these include any change in their bonding or registry, which a real electrode may not follow. The effective screening length is ε₀ times the barrier's change over the displacement field's, and is negative where that bonding outweighs the imperfect screening.", "either_electrode": {"electron_barrier_with_the_polarisation_pointing_away_less_towards_it_eV": {"r²SCAN+rVV10": 0.32, "PBEsol": 0.31, "LDA": 0.32, "RPBE": 0.31, "the_methods_agree_in_sign": "yes", "PBEsol_on_a_finer_k-mesh": 0.3}, "r²SCAN+rVV10_effective_screening_length_A": 0.017}}, "polarised_upwards": {"outcome": "It stays polar, with 99% of the bulk's polarisation across its middle.", "between_the_outermost_cation_planes_A": 18.39, "barriers_at_the_bottom_and_top_eV": {"HSE06's edges on r²SCAN+rVV10's line-up": {"for_electrons": [1.18, 0.87], "for_holes": [1.37, 1.69]}, "r²SCAN+rVV10": {"for_electrons": [0.74, 0.42], "for_holes": [0.45, 0.77]}, "PBEsol": {"for_electrons": [0.35, 0.04], "for_holes": [0.37, 0.67]}, "LDA": {"for_electrons": [0.38, 0.06], "for_holes": [0.38, 0.7]}, "RPBE": {"for_electrons": [0.53, 0.23], "for_holes": [0.38, 0.69]}, "PBEsol_on_a_finer_k-mesh": {"for_electrons": [0.36, 0.06], "for_holes": [0.35, 0.65]}}, "upward_field_in_the_film_MV_per_cm": {"r²SCAN+rVV10": -1.7, "PBEsol": -1.7, "LDA": -1.7, "RPBE": -1.7}, "r²SCAN+rVV10_in_the_middle": {"upward_polarisation_of_its_structure_at_no_field_uC_per_cm2": 84.1, "upward_displacement_field_uC_per_cm2": 83.3, "strain_across_the_film_percent": -0.1}, "r²SCAN+rVV10_cation_planes_from_the_bottom": {"height_A": [0.0, 2.77, 5.37, 7.96, 10.56, 13.16, 15.75, 18.39], "cations'_offset_above_their_layer's_anions_A": [0.54, 0.6, 0.61, 0.62, 0.62, 0.62, 0.62, 0.66], "that_offset_in_the_bulk_A": [0.63, 0.63, 0.63, 0.63, 0.63, 0.63, 0.63, 0.63], "states_at_the_Fermi_level_per_eV_and_cation": [0.002, 0.00011, 2.6e-05, 1.7e-05, 4.6e-05, 0.0002, 0.0014, 0.0097], "cations'_mean_Bader_charge_e": [1.26, 1.26, 1.27, 1.27, 1.27, 1.27, 1.27, 1.28]}, "r²SCAN+rVV10_interfaces": {"bottom": {"outermost_cations_to_the_electrode's_first_plane_A": 2.96, "that_plane's_buckling_A": 0.38, "outermost_non-metals'_heights_beyond_those_cations_A": {"O": [0.28, 0.33, 0.44, 0.44, 0.47, 0.57, 1.28]}, "contacts_from_the_film_to_the_electrode": [{"pair": "O–N", "per_nm2": 1.6, "shortest_and_mean_A": [1.47, 1.47]}, {"pair": "O–Ti", "per_nm2": 9.5, "shortest_and_mean_A": [1.86, 2.11]}, {"pair": "Zn–N", "per_nm2": 1.6, "shortest_and_mean_A": [1.93, 1.93]}, {"pair": "Zn–Ti", "per_nm2": 9.5, "shortest_and_mean_A": [2.77, 2.96]}], "the_film_is_reconstructed_here": "Its outermost cations lie up to 2.2 Å from the bulk's sites.", "this_face_has_reacted": "The electrode took 3 of the film's O in each cell, against 7 of its cations in a plane.", "Bader_charge_of_the_electrode's_nearer_half_e_per_nm2": 2.3, "outermost_non-metals'_mean_Bader_charges_e": {"O": -1.18}, "search": "PET-MAD relaxed 192 structures, and DFT tried 2. In J/m² over the chosen one they had 0.00, 0.43 in r²SCAN+rVV10, roughly, and 0.00, 0.31 on PET-MAD."}, "top": {"outermost_cations_to_the_electrode's_first_plane_A": 1.93, "that_plane's_buckling_A": 0.08, "outermost_non-metals'_heights_beyond_those_cations_A": {"O": [-0.69, -0.69, -0.69, -0.65, -0.65, -0.64, -0.62]}, "contacts_from_the_film_to_the_electrode": [{"pair": "Zn–N", "per_nm2": 11.1, "shortest_and_mean_A": [2.01, 2.13]}, {"pair": "Zn–Ti", "per_nm2": 14.3, "shortest_and_mean_A": [2.99, 3.14]}], "Bader_charge_of_the_electrode's_nearer_half_e_per_nm2": -3.63, "outermost_non-metals'_mean_Bader_charges_e": {"O": -1.25}, "search": "PET-MAD relaxed 192 structures, and DFT tried 4. In J/m² over the chosen one they had 0.03, 0.00, 0.25, 0.22 in r²SCAN+rVV10, roughly, and -0.01, 0.00, 0.14, 0.14 on PET-MAD."}}, "r²SCAN+rVV10_structure": {"formula": "O56Zn56N54Ti45", "cell_A": [[-1.614, 8.385, 0.0], [-8.068, 2.795, 0.0], [-0.181, 1.896, 35.514]], "only_these_atoms_are_printed": "those from 0.7 Å inside the outermost cations' planes to 3.7 Å outside", "atoms_x_y_z_A": "N -3.59 1.88 -3.10; N -4.12 4.69 -3.05; N -1.44 3.74 -3.03; N -2.02 6.59 -3.03; N -6.29 2.83 -2.97; N -7.37 8.42 -2.93; N -6.80 5.67 -2.90; N -4.70 7.56 -2.90; N -0.94 0.98 -2.72; Ti -9.41 10.79 -1.97; Ti -6.21 7.10 -1.69; O -1.27 1.01 -1.28; Zn -3.24 1.40 -1.26; O -5.09 6.12 -0.57; O -6.34 8.89 -0.47; O -7.82 6.50 -0.44; O -1.72 6.48 -0.44; O -3.28 3.28 -0.33; O -6.77 3.22 -0.28; Zn -3.36 5.32 -0.16; Zn -1.42 2.93 0.02; Zn -8.13 8.33 0.18; Zn -5.02 2.49 0.22; Zn -6.55 5.10 0.24; O -4.82 2.56 17.70; O -8.11 8.17 17.70; O -4.87 8.11 17.70; O -6.52 5.35 17.74; O -1.60 8.19 17.74; O -1.61 2.51 17.74; O -3.24 5.35 17.76; Zn -6.47 9.07 18.29; Zn -6.43 3.50 18.40; Zn -8.12 6.32 18.40; Zn -1.65 0.65 18.40; Zn -3.21 3.45 18.40; Zn -4.90 6.26 18.40; Zn -1.62 6.33 18.40; N -8.62 7.18 20.30; N -5.43 3.49 20.30; N -3.76 8.16 20.30; N -6.47 9.07 20.31; N -5.90 6.29 20.31; N -9.17 9.96 20.31; N -2.74 2.58 20.31; N -8.09 4.41 20.32; N -3.25 5.35 20.38; Ti -7.00 7.51 21.27; Ti -7.56 10.31 21.27; Ti -4.85 9.40 21.27; Ti -2.15 8.45 21.28; Ti -6.48 4.74 21.28; Ti -1.10 2.85 21.28; Ti -4.30 6.61 21.30; Ti -3.81 3.80 21.30; Ti -1.63 5.63 21.31"}}, "notes_on_the_results": {"doubts": ["In this stack, the bottom electrode's plane 2, counted from the film, rearranged, with atoms 0.9 Å (rms) from its crystal's sites.", "In this stack, the bottom face reacted in the search and isn't abrupt, as the electrode took 3 of the film's O in each cell, against 7 of its cations in a plane.", "In this stack, in PBEsol, LDA and RPBE a band edge at a face is within 0.3 eV of the Fermi level or past it, which may pin those methods there."]}, "run_times": ["r²SCAN+rVV10 relaxation of the film's bulk crystal in VASP (4 atoms): 208 s on 32 vCPUs (AMD EPYC).", "r²SCAN+rVV10, PBEsol, LDA, RPBE, TASK band edges of the film's bulk crystal in VASP (4 atoms): 60 s on 32 vCPUs (AMD EPYC).", "HSE06 band edges of the film's bulk crystal in VASP (4 atoms): 144 s on 32 vCPUs (AMD EPYC).", "r²SCAN+rVV10 Berry phases and PBEsol optical permittivity of the film's bulk crystal in VASP (4 atoms): 251 s on 32 vCPUs (AMD EPYC).", "r²SCAN+rVV10 relaxation of an electrode's bulk crystal in VASP (8 atoms): 752 s on 16 vCPUs (AMD EPYC).", "search for an interface's structure with the learned potential PET-MAD, 2 runs (155 atoms): 574 to 879 s each on 32 vCPUs (AMD EPYC, Intel Xeon).", "first relaxation of a capacitor with the learned potential PET-MAD, 6 runs (183 to 211 atoms): 19 to 35 s each on 8 vCPUs (AMD EPYC, Intel Xeon).", "r²SCAN+rVV10 relaxation of a capacitor in VASP, with steps from PET-MAD, 6 runs (183 to 211 atoms): 3,320 to 9,563 s each on 32 vCPUs (AMD EPYC, Intel Xeon).", "r²SCAN+rVV10 single point of a capacitor in VASP, with Bader charges by critic2 (211 atoms): 2,695 s on 32 vCPUs (AMD EPYC).", "PBEsol, LDA, RPBE single points of a capacitor in VASP (211 atoms): 3,998 s on 32 vCPUs (AMD EPYC).", "PBEsol single point of a capacitor in VASP (211 atoms): 4,703 s on 32 vCPUs (AMD EPYC).", "r²SCAN+rVV10 single point of a capacitor with spin in VASP (211 atoms): 6,618 s on 32 vCPUs (AMD EPYC).", "r²SCAN+rVV10 band edges and Berry phase of a crystal that repeats the film's middle in VASP (4 atoms): 38 s on 32 vCPUs (Intel Xeon)."]}